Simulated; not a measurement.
{"formula": "Sr2CoSbO6", "space_group": "C2/m", "property": "barrier to an ion's migration", "of": {"ion": "Sr", "charge": 2, "mechanism": "vacancy", "path": "the easiest"}, "method": {"name": "HSE06 in a supercell, on paths from nudged elastic bands in the learned potential PET-OMat", "program": "The DFT code, with UPET 0.3.1 and ASE 3.30 for the paths", "known_error": "In our tests on 21 barriers of charged defects in insulators, nearly all of them vacancies, HSE06 missed the measured one by 0.16 eV on average and was too low in 17, where r²SCAN missed by 0.13 eV; the highest of those barriers is about 2.7 eV; none of those tests was on a magnet."}, "notes": ["The barrier is the least energy, above the lowest form of one isolated vacancy, at which the hops that were found join into an endless path. The energy to make the vacancy, its binding to other defects, and zero-point motion are left out.", "The potential's own figures and the size corrections come from structures that the learned potential PET-OMat relaxed and DFT didn't. The potential was trained on PBE, and has no notion of charge.", "Each energy has its own size correction, for the strain between the defect and its periodic copies, which the potential finds in a cell of 320 atoms. By a sum over point charges, the charge's interaction with its copies makes the barrier too high by about 0.8 eV divided by the static permittivity, which wasn't calculated.", "HSE06 samples the supercell's whole zone with one special k-point.", "The limiting hop is that of DFT's path, and needn't be the one that sets the potential's own barrier.", "The search follows a limited number of forms and hops, and can miss a lower path.", "Fixed settings of the search for hops, unless a run says otherwise: BFGS relaxes the defect's forms to 0.015 eV/Å or for 150 steps, whichever comes first. Each hop is first relaxed halfway along, in up to 5 of the roomiest ways past the atoms in between. Only hops that may bear on a barrier, and a few more, get a band, by one of those ways. Another way gets one only if its middle lies below that band's top, so a lower way can be missed. A band starts with 5 to 9 images between its ends, and has springs of 1 eV/Å² and the improved tangent. FIRE moves it to 0.3 eV/Å or for 25 steps, and then, with its top image climbing and looser limits for the others, to 0.04 eV/Å or for 80 steps. A band that passes a resting place is split there. A top image that hasn't settled is then moved on its own, by BFGS. A hop is given up if its ends relax to other places, if over 0.12 eV/Å is left on its top image, or if an atom jumps over 2.2 Å between images. In a larger cell BFGS relaxes each form and saddle to 0.01 eV/Å or for 110 steps, with a saddle kept from moving along its unstable mode, or along its band if none is found. It counts as lost there if its fastest atom's distance to one of its 4 nearest neighbours changes by over 0.3 Å. Any band still running 120 minutes into the search is stopped, and so is any relaxation at 180 minutes.", "Fixed settings of the denser bands in PET-OMat: up to 12 hops that still have no saddle, and may decide the easiest path or the barrier that was asked for, get such bands from two starts, and keep the lower. Those have 7 to 35 images between their ends, whatever number the run has set, and springs of 5 eV/Å². FIRE moves them whole for up to 250 steps, and only then do their top images climb, by BFGS. They are given up 220 minutes into the search, and in this potential the search's other two limits on time are 180 minutes longer than usual.", "Fixed settings of DFT's correction of a hop: it takes up to 10 quasi-Newton steps, which start from the potential's force constants and move no atom over 0.2 Å. They end once the next is predicted to change the energy by under 0.02 eV, or 0.06 after the last that is allowed, and that change is added. A saddle whose first forces reach 0.15 eV/Å (rms) is also tested by a step off it, if any step is left. HSE06 takes its own such steps after the semilocal functional's, from that one's geometry and force constants wherever it has settled the cell.", "The values leave out spin–orbit coupling.", "The remaining notes are on the crystal's structure and ground state.", "In our tests on oxides, the gap in r²SCAN with a U missed measured ones by 0.5 eV on average, and was about as often too wide as too narrow.", "r²SCAN+U can choose the wrong magnetic order, or give one to a crystal that really has none."], "caution": "Some of these results are doubtful; see the notes after them.", "values": {"barrier_eV": 2.73, "path_crosses_the_crystal": "along [101]", "hops_calculated_in_DFT": [{"between": "two Sr sites", "length_Å": 3.86, "direction": "along [101]", "saddle_above_the_lowest_form_eV": 2.69}, {"between": "two Sr sites", "length_Å": 3.85, "direction": "along [101]", "saddle_above_the_lowest_form_eV": 2.73}], "neighbours_of_the_moving_ion": {"at_the_limiting_saddle": "4 O at 2.31 Å and 2 Co at 3.01 Å", "nearest_other_atom_there": "Sb at 3.01 Å", "nearest_O_there_had_they_not_moved": "2.01 Å", "nearest_O_when_it_is_on_its_lattice_site": "11 at 2.57 to 2.95 Å"}, "size_correction_in_the_barrier_eV": -0.08, "by_the_learned_potential_alone": {"barrier_eV": 2.71, "energies_along_the_limiting_hop_without_size_correction_eV": [0.0, 0.23, 1.03, 2.16, 2.74, 2.14, 1.07, 0.26, 0.0], "limiting_hop_bows_by_Å": 0.0}}, "structure": {"cell": {"a": 9.544, "b": 5.648, "c": 5.687, "beta": 126.13}, "sites": [["Sr", "4i", 0.2497, 0, 0.7481], ["Co", "2a", 0, 0, 0], ["Sb", "2d", 0, 0.5, 0.5], ["O", "4i", 0.2435, 0, 0.1934], ["O", "8j", 0.0271, 0.2548, 0.2837]], "relaxed_in": "r²SCAN+U (U = 2.3 eV on Co)", "starting_structure": "a calculated one from the Materials Project"}, "ground_state": {"method": "r²SCAN+U", "program": "dft", "energy_above_hull_meV_per_atom": 5, "magnetic_order": "antiferromagnetic", "kind_of_order_is_decided_in_this_method": false}, "notes_on_the_results": {"notes": ["The supercell has 80 atoms and repeats every 11.1 Å, with the crystal's lattice held. The vacancy is made by removing Sr²⁺, against a uniform background charge, so no polaron goes with it. The lattice is r²SCAN+U's, and HSE06's own could give another barrier. The potential has no notion of charge, so its own energies may be those of another charge.", "In PET-OMat the perfect supercell is slightly unstable: relaxed from small random shifts, its atoms end up to 0.17 Å from their sites, and its energy falls by 0.7 meV per atom, or 0.05 eV in all. The hops are those of the distorted supercell, with one of each kind standing for the rest.", "For comparison, r²SCAN+U by the DFT code puts the limiting saddle 2.91 eV above the same form of the vacancy, with the same correction for the cell's size, where HSE06 has 2.73.", "The supercell's net moment is 0.0 μB with the vacancy at rest, and 0.0 at the saddle. Each was started from one pattern of spins, and other states of the spins or orbitals, which weren't searched, could shift the barrier.", "On the vacancy as r²SCAN+U had relaxed it, HSE06 found forces of 0.10 eV/Å (rms), and took 1 step, which moved atoms by up to 0.03 Å. On the saddle as r²SCAN+U had relaxed it, HSE06 found forces of 0.11 eV/Å (rms), and took 1 step, which moved atoms by up to 0.04 Å.", "Of 8 candidate hops, the potential has a finished band for 4. The search dropped 4 of the 8 beforehand, for lying over about 5 eV halfway or for sliding to another resting place. With no correction for the cell's size, it has the limiting hop's top at 2.74 eV. The lowest hops that this calculation left to the potential are one of 4.02 Å along ⟨011⟩, with its top at 3.55 eV; one of 3.99 Å along ⟨011⟩, at 3.57 eV.", "HSE06's barrier was sought only for the easiest path. In the semilocal functional, the easiest path takes 2.91 eV, and joining hops into one network in all three directions takes 3.74 eV, by a calculation that rests partly on structures which only the potential relaxed.", "To the potential this lattice is squeezed, with a mean pressure of 4.8 GPa, which can shift its own values. PET-OMat learned the oxides and fluorides of Co with a Hubbard U. PET-OMat takes no spins as input, and learned mostly from parallel ones.", "In the supercell the potential has 2.80 eV for the saddle that limits its own easiest path, and on the same structures, with no atom moved, a second potential, MACE-MPA-0, has 2.73 eV."]}, "run_times": {"this_property": ["HSE06 single point, 9 runs (spin-polarised): from 33 s (20 atoms, 18 k-points) to 6.3 min (79 atoms, 1 k-point, charged cell) on 16 vCPUs, summing to 32 min.", "r²SCAN+U single point, 16 runs (spin-polarised): from 18 s (20 atoms, 18 k-points) to 2.3 min (79 atoms, 1 k-point, charged cell) on 4 vCPUs (Intel Xeon), summing to 26 min.", "The learned potential PET-OMat, relaxations and nudged elastic bands for a vacancy's hops, then single points of the smaller cell in MACE-MPA-0 (79 atoms, at least 4 paths, minima and saddles relaxed again with 319 atoms): 3.8 min on 16 vCPUs (Intel Xeon).", "The learned potential PET-OMat, finite-difference Hessian to precondition DFT's steps, 3 runs (79 atoms): 79 to 84 s each on 4 vCPUs (AMD EPYC), summing to 4.1 min.", "Together these used 12 vCPU-hours."]}}